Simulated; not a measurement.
{"material": "amorphous SiO₂/largely crystalline HfO₂ with an oxide layer of 75% Zr and 25% Ce", "family": "dipole layers between amorphous silica and largely crystalline hafnia", "design": {"dopant": "Ce", "codopant": "Zr", "share": 75}, "added_cations_1e14_per_cm2": {"Ce": 1.81, "Zr": 5.44}, "method": "Learned potentials made this structure. NEP89 quenched the two films, and PET-MAD relaxed them, and then, with every mass set to 25 u, melted the middle of the stack at 5000 K, held it at 3200 K for 4.5 ps, cooled it to 1400 K in 9 ps and then to 100 K, and relaxed it. r²SCAN at 500 eV (PAW, Γ point, dipole correction) then relaxed it for up to 12 steps, towards 0.12 eV/Å. Atoms tagged 0 stayed where the potentials put them, and those tagged 2 moved as one body. The undoped stacks' and crystalline oxides' values were calculated beforehand in the DFT code, with the same PAW files. A threshold shift is the vacuum step of a blank, which is the same stack with a layer of HfO₂, less this stack's.", "check_against_measurements": "This method missed its check: for six elements, differences between mean shifts were 0.32 V off, where 0.25 was allowed and predicting no change gives 0.44. That supports a large change's direction, and not its size. The other quantities are unchecked. No measured shift was compared for Ce. No measured shift was compared for Zr.", "limits": "There is no silicon channel, gate metal or fixed charge, and the layer was put at the interface by hand. The potentials have no explicit long-range electrostatics. PET-MAD's energies favour large dipoles more than r²SCAN's do, so it probably exaggerates differences between layers. The slab's free faces can set its gap. The melt's height is fixed by an assumed volume for each oxide, which the added thickness mostly repeats.", "note": "This is one small glass. Its step scatters from glass to glass by 0.6 to 1.2 V, depending on the layer, so only the mean of many is a prediction. A state's shares are as the DFT code divides it among the atoms, and another division would give other shares.", "zero_of_the_shifts": "The blank only adds HfO₂ to HfO₂, which should shift nothing, yet its vacuum step lies 0.26 ± 0.05 V from that of the stack with no layer, for an unknown cause. So the zero of these shifts is unsure by about that much, and those from the blank were mostly more negative than the measured ones.", "threshold_shift_of_all_cells_V": {"mean": -0.289, "standard_error": 0.06, "cells": 124, "mean_from_the_stack_with_no_layer": -0.02}, "r2SCAN": {"vacuum_step_hafnia_less_silica_eV": -1.517, "slab_gap_eV": 1.618, "highest_filled_state_shares": {"Si": 0.02, "O": 0.94, "Hf": 0.01, "Ce": 0.03, "Zr": 0.01}, "lowest_empty_state_shares": {"Si": 0.0, "O": 0.05, "Hf": 0.0, "Ce": 0.95, "Zr": 0.0}, "threshold_shift_V": -0.4, "largest_force_left_eV_per_angstrom": 0.068, "dopants": {"Ce": {"effective_coordination_number": 5.03, "oxygen_bond_angstrom": 2.241, "share_of_its_oxygens_on_Si": 0.18, "share_of_its_oxygens_on_Hf": 0.64}, "Zr": {"effective_coordination_number": 5.06, "oxygen_bond_angstrom": 2.059, "share_of_its_oxygens_on_Si": 0.3, "share_of_its_oxygens_on_Hf": 0.59}}, "Si_O_Si_bridges": 41, "oxygens_on_one_Si": 15, "O_O_bonds": 0}, "structure_from_the_learned_potentials": {"cell_angstrom": [10.5, 10.5, 29.0], "elements": "Si Si O O Si O Si O O O O O Si O O O Si O O O O Si O O Si O O O O O Si O O O O O O Si O O Si O O O Si O O O O O O Si O Si O O O Si O Si Si O Si Si Si Si Si O Si O Si O O O O Hf O Hf O O Hf O O Hf Hf Hf O Hf Hf O Hf O O O O O O O O Hf Hf O O O Hf Hf O Hf O O O O O Hf O O Hf Hf O O O Hf O O O O O Hf O O O Hf Hf O O O O Hf Hf Hf O O O O O O Ce Zr O Zr Ce O O O O O Zr Zr Zr O O O O O Zr O O O", "tags": "111011001010100101001111001110011000111011100111001000000111101000000110222122221111121121111222212122212212221121122211112111211122212211212121111111111111111111111111", "positions_angstrom": [[1.601, 9.67, 12.104], [0.562, 4.543, 11.777], [8.743, 10.283, 11.531], [8.092, 8.083, 7.796], [0.181, 2.777, 9.156], [4.597, 2.592, 14.405], [3.524, 4.917, 7.821], [3.116, 3.634, 6.877], [1.951, 9.47, 10.497], [4.098, 6.416, 5.33], [3.947, 3.161, 11.387], [0.769, 2.7, 5.9], [1.04, 0.598, 18.499], [2.774, 8.664, 6.299], [2.64, 6.227, 7.462], [7.701, 1.355, 9.629], [5.498, 5.743, 5.962], [0.216, 4.048, 10.206], [1.29, 6.825, 5.374], [4.812, 10.078, 5.894], [4.375, 8.414, 10.346], [3.483, 4.642, 10.951], [0.001, 5.932, 12.438], [3.931, 0.476, 10.832], [6.309, 0.128, 6.088], [5.06, 5.32, 7.468], [4.422, 5.877, 11.378], [6.562, 6.992, 10.649], [3.319, 4.606, 9.358], [6.863, 2.955, 7.531], [2.055, 2.389, 6.857], [5.256, 2.05, 9.397], [1.157, 5.077, 15.343], [10.346, 6.828, 7.715], [1.585, 2.335, 8.415], [8.13, 5.674, 8.809], [10.252, 1.565, 18.069], [7.514, 3.807, 11.779], [7.09, 1.776, 14.494], [6.619, 6.899, 5.906], [8.786, 1.215, 10.782], [10.196, 1.512, 10.045], [2.072, 3.858, 19.151], [3.594, 10.123, 8.329], [2.75, 7.057, 6.068], [8.254, 5.269, 11.611], [6.62, 4.135, 10.411], [5.827, 1.669, 12.135], [6.418, 1.572, 5.328], [9.166, 7.465, 5.474], [6.608, 3.911, 13.142], [3.431, 10.082, 6.722], [10.021, 4.987, 5.963], [7.791, 7.989, 6.188], [2.642, 0.963, 6.358], [6.151, 4.342, 5.354], [6.517, 0.387, 7.673], [5.093, 7.349, 11.358], [0.903, 0.557, 12.496], [3.463, 9.718, 9.929], [4.744, 1.847, 10.917], [9.66, 3.036, 7.884], [7.352, 5.617, 10.239], [9.029, 7.041, 8.635], [10.364, 6.546, 6.104], [6.956, 3.012, 5.898], [6.589, 1.735, 8.558], [8.534, 3.008, 5.501], [9.867, 3.431, 6.309], [2.133, 4.908, 11.732], [5.947, 2.425, 13.592], [7.341, 9.453, 5.635], [6.139, 7.369, 23.665], [8.531, 9.118, 21.658], [3.331, 0.368, 23.613], [6.001, 3.988, 18.241], [5.81, 2.119, 21.854], [9.948, 0.365, 22.143], [6.138, 0.369, 23.666], [3.282, 9.12, 21.656], [0.302, 7.481, 18.122], [9.288, 8.932, 17.864], [7.634, 2.579, 17.69], [3.292, 2.206, 19.452], [8.61, 5.422, 19.556], [7.282, 9.118, 23.243], [9.915, 5.618, 18.018], [8.64, 2.124, 19.5], [4.697, 7.369, 22.139], [4.144, 10.284, 15.464], [3.022, 9.088, 19.554], [7.223, 0.577, 19.549], [4.315, 9.05, 17.962], [5.81, 5.618, 21.853], [3.281, 2.12, 21.656], [0.889, 0.365, 23.669], [3.281, 5.622, 21.657], [2.912, 9.414, 12.978], [8.579, 3.869, 23.617], [8.706, 8.921, 15.865], [2.034, 5.616, 23.244], [6.138, 3.87, 23.667], [0.559, 9.117, 21.856], [1.797, 1.707, 15.042], [7.284, 5.618, 23.244], [2.034, 2.116, 23.244], [7.284, 10.411, 16.726], [7.283, 2.117, 23.244], [0.889, 3.866, 23.672], [3.329, 3.868, 23.612], [8.991, 5.526, 14.911], [6.633, 8.711, 18.884], [8.531, 2.12, 21.659], [5.633, 7.321, 17.765], [1.777, 7.412, 19.679], [3.331, 7.369, 23.615], [9.946, 7.366, 22.144], [4.698, 3.869, 22.139], [7.193, 7.609, 16.358], [9.797, 3.782, 20.016], [4.347, 7.355, 19.944], [3.036, 5.699, 19.461], [0.559, 5.616, 21.857], [4.734, 7.102, 15.794], [6.88, 5.925, 18.639], [9.466, 7.396, 19.935], [0.558, 2.117, 21.859], [3.936, 8.56, 14.396], [4.534, 3.867, 19.926], [2.229, 1.5, 17.687], [0.89, 7.366, 23.668], [2.035, 9.115, 23.243], [9.946, 3.866, 22.145], [1.88, 0.639, 19.916], [8.58, 7.369, 23.618], [8.58, 0.367, 23.616], [7.302, 3.762, 19.773], [8.396, 9.291, 19.604], [4.698, 0.37, 22.141], [8.251, 1.612, 16.029], [5.809, 9.119, 21.853], [9.694, 0.315, 20.075], [8.531, 5.62, 21.659], [4.836, 2.033, 17.859], [5.242, 7.834, 12.909], [1.313, 9.498, 18.187], [0.787, 3.695, 17.078], [0.259, 6.55, 14.366], [8.432, 2.48, 11.799], [3.559, 1.695, 15.88], [7.082, 5.934, 14.845], [8.594, 7.981, 13.886], [9.454, 0.202, 15.086], [9.827, 2.826, 15.617], [1.99, 6.231, 17.574], [2.414, 7.214, 14.658], [3.123, 5.731, 16.032], [9.154, 8.375, 11.954], [5.78, 0.07, 18.23], [4.412, 5.583, 17.927], [0.303, 3.34, 12.815], [6.329, 4.638, 16.275], [9.301, 7.598, 10.115], [3.018, 3.746, 16.426], [0.233, 1.728, 13.957], [10.416, 7.779, 16.02], [4.438, 0.329, 19.933], [0.498, 8.524, 12.542]]}, "structure_after_r2SCAN": {"cell_angstrom": [10.5, 10.5, 29.0], "elements": "Si Si O O Si O Si O O O O O Si O O O Si O O O O Si O O Si O O O O O Si O O O O O O Si O O Si O O O Si O O O O O O Si O Si O O O Si O Si Si O Si Si Si Si Si O Si O Si O O O O Hf O Hf O O Hf O O Hf Hf Hf O Hf Hf O Hf O O O O O O O O Hf Hf O O O Hf Hf O Hf O O O O O Hf O O Hf Hf O O O Hf O O O O O Hf O O O Hf Hf O O O O Hf Hf Hf O O O O O O Ce Zr O Zr Ce O O O O O Zr Zr Zr O O O O O Zr O O O", "tags": "111011001010100101001111001110011000111011100111001000000111101000000110222122221111121121111222212122212212221121122211112111211122212211212121111111111111111111111111", "positions_angstrom": [[1.737, 9.486, 12.061], [0.614, 4.505, 11.652], [8.825, 10.296, 11.513], [8.092, 8.083, 7.796], [0.188, 2.768, 9.124], [4.613, 2.474, 14.252], [3.524, 4.917, 7.821], [3.116, 3.634, 6.877], [1.992, 9.265, 10.442], [4.098, 6.416, 5.33], [4.008, 3.174, 11.378], [0.769, 2.7, 5.9], [1.185, 0.359, 18.449], [2.774, 8.664, 6.299], [2.64, 6.227, 7.462], [7.702, 1.35, 9.622], [5.498, 5.743, 5.962], [0.244, 4.079, 10.099], [1.29, 6.825, 5.374], [4.812, 10.078, 5.894], [4.476, 8.463, 10.283], [3.536, 4.651, 10.936], [0.004, 5.872, 12.268], [3.77, 0.512, 10.787], [6.309, 0.128, 6.088], [5.06, 5.32, 7.468], [4.458, 5.902, 11.357], [6.558, 6.961, 10.466], [3.34, 4.596, 9.354], [6.863, 2.955, 7.531], [2.055, 2.389, 6.857], [5.218, 2.009, 9.346], [1.514, 4.817, 15.064], [10.346, 6.828, 7.715], [1.585, 2.335, 8.415], [8.13, 5.674, 8.809], [10.524, 1.442, 17.768], [7.506, 3.759, 11.709], [7.105, 1.583, 14.303], [6.619, 6.899, 5.906], [8.813, 1.21, 10.746], [10.221, 1.509, 10.021], [2.441, 3.692, 18.96], [3.594, 10.123, 8.329], [2.75, 7.057, 6.068], [8.157, 5.27, 11.636], [6.65, 4.07, 10.321], [5.83, 1.547, 11.999], [6.418, 1.572, 5.328], [9.166, 7.465, 5.474], [6.588, 3.792, 13.052], [3.431, 10.082, 6.722], [10.021, 4.987, 5.963], [7.791, 7.989, 6.188], [2.642, 0.963, 6.358], [6.151, 4.342, 5.354], [6.517, 0.387, 7.673], [5.172, 7.358, 11.246], [1.099, 0.413, 12.383], [3.465, 9.691, 9.896], [4.693, 1.814, 10.856], [9.66, 3.036, 7.884], [7.337, 5.576, 10.201], [9.029, 7.041, 8.635], [10.364, 6.546, 6.104], [6.956, 3.012, 5.898], [6.589, 1.735, 8.558], [8.534, 3.008, 5.501], [9.867, 3.431, 6.309], [2.178, 4.918, 11.702], [5.963, 2.29, 13.454], [7.341, 9.453, 5.635], [6.612, 7.156, 23.312], [9.004, 8.905, 21.304], [3.804, 0.155, 23.259], [6.339, 3.811, 17.944], [6.282, 1.906, 21.501], [10.421, 0.152, 21.79], [6.611, 0.156, 23.312], [3.754, 8.907, 21.302], [0.686, 7.308, 17.793], [9.641, 8.743, 17.55], [7.798, 2.275, 17.435], [3.615, 2.009, 19.157], [9.016, 5.236, 19.207], [7.755, 8.905, 22.889], [10.295, 5.431, 17.666], [8.968, 1.967, 19.164], [5.17, 7.156, 21.785], [4.358, 10.135, 15.245], [3.365, 8.93, 19.24], [7.697, 0.337, 19.293], [4.678, 8.914, 17.665], [6.282, 5.405, 21.5], [3.754, 1.907, 21.303], [1.362, 0.152, 23.315], [3.754, 5.409, 21.303], [3.082, 9.213, 12.866], [9.052, 3.657, 23.264], [8.959, 8.768, 15.596], [2.507, 5.403, 22.89], [6.611, 3.657, 23.314], [1.032, 8.904, 21.502], [1.897, 1.664, 14.992], [7.756, 5.405, 22.89], [2.507, 1.903, 22.89], [7.582, 10.191, 16.451], [7.756, 1.905, 22.89], [1.362, 3.654, 23.318], [3.802, 3.655, 23.258], [9.304, 5.478, 14.71], [6.997, 8.515, 18.623], [9.003, 1.907, 21.306], [5.942, 7.123, 17.548], [2.171, 7.219, 19.389], [3.803, 7.156, 23.261], [10.419, 7.153, 21.79], [5.17, 3.657, 21.786], [7.512, 7.417, 16.157], [10.199, 3.587, 19.653], [4.778, 7.136, 19.576], [3.386, 5.51, 19.162], [1.031, 5.404, 21.503], [5.046, 6.922, 15.568], [7.248, 5.712, 18.323], [9.888, 7.19, 19.588], [1.031, 1.904, 21.505], [4.189, 8.395, 14.25], [4.964, 3.62, 19.596], [2.43, 1.3, 17.549], [1.363, 7.153, 23.315], [2.508, 8.902, 22.889], [10.419, 3.653, 21.791], [2.309, 0.366, 19.71], [9.052, 7.156, 23.265], [9.053, 0.154, 23.263], [7.716, 3.588, 19.447], [8.766, 9.057, 19.272], [5.171, 0.157, 21.787], [8.404, 1.443, 15.713], [6.282, 8.906, 21.499], [10.302, 0.056, 19.627], [9.003, 5.408, 21.305], [5.08, 1.777, 17.538], [5.48, 7.826, 12.768], [1.621, 9.305, 17.961], [1.09, 3.439, 16.802], [0.642, 6.357, 14.15], [8.473, 2.479, 11.756], [3.726, 1.468, 15.754], [7.376, 5.812, 14.598], [8.547, 7.938, 13.698], [9.639, 0.083, 14.767], [9.927, 2.706, 15.365], [2.364, 6.087, 17.262], [2.732, 6.973, 14.437], [3.474, 5.474, 15.761], [9.273, 8.388, 11.907], [6.143, -0.101, 17.99], [4.754, 5.348, 17.629], [0.409, 3.25, 12.629], [6.601, 4.398, 15.97], [9.342, 7.599, 10.096], [3.255, 3.526, 16.339], [0.415, 1.636, 13.78], [10.732, 7.654, 15.677], [4.87, 0.138, 19.643], [0.627, 8.385, 12.575]]}, "run_times": ["melt and quench of 2 cells with the learned potential PET-MAD, 64 runs (168 atoms): 2,177 to 7,781 s each on 4 vCPUs (AMD EPYC, Intel Xeon).", "r²SCAN relaxation, 128 runs (168 atoms): 385 to 3,536 s each on 16 vCPUs (AMD EPYC, Intel Xeon).", "HSE06 single point, 4 runs (168 atoms): 550 to 2,776 s each on 16 vCPUs (AMD EPYC, Intel Xeon)."]}